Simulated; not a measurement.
{"formula": "Hf3Pd4In", "space_group": "P4/mmm", "property": "Bader charges", "method": {"name": "r²SCAN, with Bader's analysis of the density", "program": "our DFT code", "known_error": "In our tests on over 100 crystals, our DFT code's and VASP's mean charges of an element differed by 0.01 e in the median, and by about 0.3 e at most, in perchlorates, where our DFT code's match a calculation with all the electrons."}, "notes": ["Sites are numbered by element in the order of the structure's list, and are given only where an element's atoms differ by 0.05 e or more.", "A Bader charge is not an oxidation state: in a salt it's usually smaller, and in an alloy it also counts how the atoms share the space.", "Our own script averages the atoms' charges, and gives any maximum of the density on a bond between two like atoms of a non-metal or metalloid to those atoms.", "Electrons between the atoms, as in an electride, count as an atom's unless the density has a maximum there.", "The values leave out spin–orbit coupling."], "values": {"mean_charges_e": {"Hf": 1.68, "Pd": -1.32, "In": 0.25}, "charges_of_unlike_sites_e": {"Hf1": 1.7, "Hf2": 1.6, "Hf3": 1.74}, "mean_basin_volumes_Å3": {"Hf": 13.9, "Pd": 21.0, "In": 18.5}}, "structure": {"cell": {"a": 4.708, "c": 6.508}, "sites": [["Hf", "1a", 0, 0, 0], ["Hf", "1b", 0, 0, 0.5], ["Hf", "1c", 0.5, 0.5, 0], ["Pd", "4i", 0, 0.5, 0.2368], ["In", "1d", 0.5, 0.5, 0.5]], "relaxed_in": "r²SCAN", "starting_structure": "a calculated one from the Alexandria database"}, "ground_state": {"method": "r²SCAN", "program": "our DFT code", "energy_above_hull_meV_per_atom": 103, "magnetic_order": "none"}, "run_times": {"this_property": ["Our DFT code, r²SCAN single point with Bader charges (8 atoms, 640 k-points): 50 s on 4 vCPUs (Intel Xeon)."]}}